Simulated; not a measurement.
{"formula": "NbVO5", "space_group": "Pnma", "property": "vacancy", "of": {"defect": "O vacancy", "site": ["O", "4a", 0, 0, 0], "charge": 0}, "method": {"name": "r²SCAN supercell, relaxed in a fixed cell", "program": "dft", "known_error": "In 25 pure metals the vacancy's energy was 0.3 eV from the measured one on average and up to 1.1 eV off, and O's in twelve oxides 0.8 eV and up to 1.9; no alloy or metallic compound was checked, and of magnetic compounds only two oxides, whose O vacancies were 0.3 and 0.9 eV too high."}, "notes": ["It is in a supercell of 112 atoms that repeats every 13.1 Å.", "In the compound the chemical potential of O is at most its element's, and wherever it is lower, the vacancy costs less by as much.", "This functional tends to spread electrons that may really be localised, with a distortion and a deep level, and no starting structure was made to localise one.", "Only the neutral defect was calculated, though in a crystal with a gap a charged one may cost less.", "An element's sites are numbered in the order in which the structure lists them.", "The remaining notes are on the crystal's structure and ground state.", "In our tests on thirteen oxides of pentavalent V, the gap in r²SCAN was from 13% narrower than the measured one to 30% wider, and more often wider."], "caution": "Some of these results are doubtful; see the notes after them.", "values": {"formation_energy_with_its_atom_put_in_its_element_eV": 3.67, "the_same_with_no_atom_moved_eV": 6.01, "element_as": "O₂ molecules", "change_of_net_moment_muB": null}, "structure": {"cell": {"a": 11.901, "b": 5.557, "c": 6.983}, "sites": [["Nb", "4c", 0.0588, 0.25, 0.1564], ["V", "4c", 0.346, 0.25, 0.9704], ["O", "4a", 0, 0, 0], ["O", "4c", 0.2045, 0.25, 0.0285], ["O", "4c", 0.4235, 0.25, 0.1773], ["O", "8d", 0.1237, 0.5012, 0.3425]], "relaxed_in": "r²SCAN", "starting_structure": "a calculated one from the Materials Cloud three-dimensional crystals database, as copied in the data set Massive Atomic Diversity"}, "ground_state": {"method": "r²SCAN", "program": "dft", "energy_above_hull_meV_per_atom": 0, "magnetic_order": "none"}, "notes_on_the_results": {"notes": ["Of the sites that DFT relaxed, the cheapest is O1.", "Relaxing moves the nearest atoms: 2 Nb by 0.39 Å outwards on average.", "It has a moment of 1.11 μB. This cell's electrons don't divide between the spins in whole numbers, as a lone defect's would, so its moment is unsure. The crystal's gap in r²SCAN is 2.34 eV, and the vacancy leaves 2.0 electrons in the conduction band or near it. Electrons or holes crowd the band of so small a cell, and an estimate of that, 0.37 eV, has been taken off the energy. Even so, the vacancy's energy can lie 0.5 eV from a lone one's.", "A learned potential (PET-OMat) finds the crystal itself ready to distort, which may be its own error, so DFT started from the undistorted crystal. Other minima weren't looked for, and one may be lower. Also relaxed: O4, 0.63 eV higher (its largest move is O's 0.28 Å and its highest filled level lies about 1.1 eV above the valence band); O3, 0.89 eV higher (its largest move is Nb's 0.25 Å and its highest filled level lies about 1.1 eV above the valence band); O2, 0.96 eV higher (its largest move is Nb's 0.36 Å and its highest filled level lies about 1.2 eV above the valence band)."]}, "run_times": {"this_property": ["The learned potential PET-OMat, relaxations of a supercell with a vacancy (111 atoms, 4 defect positions): 4.5 min on 16 vCPUs (AMD EPYC).", "r²SCAN relaxation in a fixed cell, 6 runs (111 atoms, 4 k-points): from 5 s (10 steps) to 7 s (spin-polarised, 7 steps) on one H100 GPU, summing to 37 s.", "r²SCAN relaxation in a fixed cell, 2 runs (4 k-points): 32 s (112 atoms, 6 steps) and 39 s (111 atoms, spin-polarised, 2 steps) on 16 vCPUs.", "r²SCAN relaxation in a fixed cell (111 atoms, 4 k-points, 9 steps): 13 min on 4 vCPUs (AMD EPYC 7R43).", "r²SCAN single point, 7 runs: from 12 s (28 atoms, 16 k-points) to 3.6 min (111 atoms, 4 k-points, spin-polarised) on 4 vCPUs, summing to 13 min.", "r²SCAN single point, 2 runs (111 atoms, 4 k-points, spin-polarised): 32 to 36 s each on 16 vCPUs (AMD EPYC).", "r²SCAN single point, 3 runs (111 atoms, spin-polarised): from 4 s (4 k-points) to 5 s (2×2×2 k-mesh) on one H100 GPU, summing to 13 s.", "Together these used 3.5 vCPU-hours and 50 s of an H100.", "Its runs, timed or not, include those on the perfect crystal, but not any shared ones behind its element's energy."]}}